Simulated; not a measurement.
{"material": "amorphous Ga₇₀Zn₃₀ oxide", "family": "amorphous oxide semiconductors", "design": {"base": "Ga", "second": "Zn", "second_percent": 30, "third": null, "third_percent": 0, "fourth": null, "fourth_percent": 0}, "nominal_atomic_percent": {"Ga": 29.79, "O": 57.45, "Zn": 12.77}, "method": "The learned potential PET-MAD-S 1.6 cooled 6 melts of about 101 atoms (starting temperature 2600 to 3100 K) at 57 to 68 K/ps, with its pressure corrected to DFT's, to 45% of their starting temperature, and then to 300 K in a few ps. r²SCAN+rVV10 then relaxed each glass's atoms and volume at 0 K. Springs kept the hot anions from pairing. So fast a quench leaves more disorder than a real glass has, and the composition may really crystallise or unmix. VASP then calculated the cells in r²SCAN+rVV10 at one k-point, without spin. A cell counts as relaxed if no force is over 0.15 eV/Å. A learned potential proposes how the ions follow a strain or a field, and directions in which it slides are pinned. That can leave one cell's modulus a fifth too high. The moduli are Voigt's averages, an upper bound. Neighbours are counted within 1.32 times the cation's usual distance to its three nearest anions, and their means are over the cations. The mean bond length averages each kind of bond's median. The formation energy is from the elements' crystals and molecules, whose runs had their own cutoff and k-meshes, with no correction. The electrons' responses are plain r²SCAN's. ε∞ is from our DFT code, by perturbation theory on a 3×3×3 mesh, with the cells as VASP had relaxed them. The ions' part of κ is VASP's, with Born charges from a finite field at one k-point. The spectrum is VASP's, of independent electrons on a 3×3×3 mesh, with the empty bands raised by HSE06's shift. Tauc's line is fitted where α is 30,000 to 200,000 per cm, and no gap is given where it ends well below the cells' lowest transitions. The index is at 633 nm, from our DFT code's ε∞, with that spectrum's dispersion.", "check_against_measurements": {"summary": "Against measurements on dense films and bulk glasses of oxides and oxynitrides, this method's mean error, and its root-mean-square error in a change, were: density 1% low and 5% (45 cases); Young's modulus 18% low and 21% (29 cases); index 1% high and 3% (34 cases); dielectric constant κ 3% low and 37% (76 cases); Tauc gap 13% low and 23% (31 cases, and 1 with no value). Over amorphous materials of all sorts, they were 1% high and 2% for 50 bond lengths, and 1% high and 13% for 53 coordination numbers. No formation energy or thermal conductivity was compared. Those cases had ε∞ from VASP's finite field at one k-point, so the index and κ with our DFT code's ε∞ haven't been compared with measurements.", "properties": {"density": {"bar": "met", "least_change_taken_as_resolved": "12%"}, "Young's modulus": {"bar": "missed, with an error in a change of 21% (23% among films), against a bar of 11% and 64% for predicting no change", "least_change_taken_as_resolved": "26%"}, "refractive index": {"bar": "missed, with an error in a change of 4.1% among films, against a bar of 3.5% and 19% for predicting no change", "least_change_taken_as_resolved": "7%"}, "dielectric constant κ": {"bar": "missed, with an error in a change of 37% (45% among films), against a bar of 15% and 90% for predicting no change", "least_change_taken_as_resolved": "57%"}, "mean bond length": {"bar": "missed, with an error in a change of 2.7% among films, against a bar of 2% and 22% for predicting no change", "least_change_taken_as_resolved": "4%"}, "mean coordination number": {"bar": "missed, with an error in a change of 13% (15% among films), against a bar of 10% and 69% for predicting no change", "least_change_taken_as_resolved": "17%"}}}, "density_g_per_cm3": {"mean": 5.348, "standard_error": 0.06, "cells": 6}, "youngs_modulus_gpa": {"mean": 112.337, "standard_error": 3.351, "cells": 6}, "refractive_index": {"mean": 1.949, "standard_error": 0.004, "cells": 4}, "static_dielectric_constant": {"mean": 11.947, "standard_error": 0.388, "cells": 4}, "mean_coordination": {"mean": 4.463, "standard_error": 0.061, "cells": 6}, "mean_bond_length_angstrom": {"mean": 1.912, "standard_error": 0.003, "cells": 6}, "formation_energy_ev_per_atom": {"mean": -1.896, "standard_error": 0.005, "cells": 6}, "reuss_lower_bound_on_youngs_modulus_gpa": 105.827, "neighbours": {"Ga": {"O": {"number": 4.5, "median_distance_angstrom": 1.88}}, "O": {"Ga": {"number": 2.334, "median_distance_angstrom": 1.88}, "Zn": {"number": 0.971, "median_distance_angstrom": 1.988}}, "Zn": {"O": {"number": 4.377, "median_distance_angstrom": 1.988}}}, "notes_on_the_results": {"remarks": ["HSE06's highest filled and lowest empty levels at Γ, which may be a defect's, lie 3.34, 3.26, 3.16, 3.21 eV apart in the cells. It puts the six levels on each side of the gap 1.29 eV further apart, on average, than r²SCAN does.", "No Tauc gap is given, since the fitted line ends below the cells' lowest transitions.", "The cells' own indices are 1.959, 1.942, 1.949, 1.946, and those cells' mean density is 5.272 g/cm³."]}, "run_times": ["r²SCAN response to a field in our DFT code, 4 runs (101 atoms): 27 to 30 s each on one H100."]}